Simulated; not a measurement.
{"series": "Responses to fields and strains: ZrO2 with 1 X on cation sites and 1 Mo on cation sites, in a cell of 32 formula units, stress-free", "what_changes": "the element X", "about": "These values are gathered from the members' own records, and the series may have further members that aren't given here. A pair of members is compared in the methods that have both. The methods disagree on it if two put it in opposite orders, each by more than any stated margin, and it's otherwise too close to tell if one is within that margin. Signs are counted likewise. A percentage is null where the mean size is within the margin. Agreement between methods doesn't show that they're right.", "quantities": [{"quantity": "the polar phase's mean static permittivity", "methods_and_checks": ["DFT, for one domain at 0 K, from structures that the learned potential PET-MAD proposed. Each functional has its own relaxations. Against measurements, the static permittivity of stress-free cells in r²SCAN+rVV10 had errors of −31 to +145% (8 values) in HfO2 and its alloys and −11 to +27% (6 values) in ZrO2 and its alloys."], "members": [{"member": "Mg", "r²SCAN+rVV10": 26.6, "r²SCAN": 28.2, "PBEsol": 27.9, "LDA": 25.7, "HSE06": 26.6}, {"member": "Ca", "r²SCAN+rVV10": 26.6, "r²SCAN": 28.2, "PBEsol": 27.9, "LDA": 25.7, "HSE06": 26.7}, {"member": "Sr", "r²SCAN+rVV10": 27.2, "r²SCAN": 29.3, "PBEsol": 28.5, "LDA": 26.1, "HSE06": 27.4}, {"member": "Ba", "r²SCAN+rVV10": 28.5, "r²SCAN": 30.4, "PBEsol": 29.8, "LDA": 27.2, "HSE06": 29.2}, {"member": "Zn", "r²SCAN+rVV10": 27.0, "r²SCAN": 28.9, "PBEsol": 28.4, "LDA": 26.1, "HSE06": 27.1}], "agreement": {"margin": 0.3, "all methods": {"on_each_member's_sign": {"agree": 5, "disagree": 0}, "on_each_pair's_order": {"agree": 8, "disagree": 0, "too_close_to_tell": 2}}, "r²SCAN against r²SCAN+rVV10": {"on_each_member's_sign": {"agree": 5, "disagree": 0}, "on_each_pair's_order": {"agree": 8, "disagree": 0, "too_close_to_tell": 2}, "mean_difference": 1.82, "mean_absolute_difference_as_percent_of_the_mean_size": 6.7, "mean_absolute_difference_in_changes_between_members_as_percent_of_their_mean_size": 29.5}, "PBEsol against r²SCAN+rVV10": {"on_each_member's_sign": {"agree": 5, "disagree": 0}, "on_each_pair's_order": {"agree": 8, "disagree": 0, "too_close_to_tell": 2}, "mean_difference": 1.32, "mean_absolute_difference_as_percent_of_the_mean_size": 4.9, "mean_absolute_difference_in_changes_between_members_as_percent_of_their_mean_size": 4.5}, "LDA against r²SCAN+rVV10": {"on_each_member's_sign": {"agree": 5, "disagree": 0}, "on_each_pair's_order": {"agree": 8, "disagree": 0, "too_close_to_tell": 2}, "mean_difference": -1.02, "mean_absolute_difference_as_percent_of_the_mean_size": 3.8, "mean_absolute_difference_in_changes_between_members_as_percent_of_their_mean_size": 22.7}, "HSE06 against r²SCAN+rVV10": {"on_each_member's_sign": {"agree": 5, "disagree": 0}, "on_each_pair's_order": {"agree": 8, "disagree": 0, "too_close_to_tell": 2}, "mean_difference": 0.22, "mean_absolute_difference_as_percent_of_the_mean_size": 0.8, "mean_absolute_difference_in_changes_between_members_as_percent_of_their_mean_size": 34.1}}}, {"quantity": "the polar phase's e33, in C/m²", "methods_and_checks": ["DFT, for one domain at 0 K, from structures that the learned potential PET-MAD proposed. Each functional has its own relaxations. Signs are for an axis along the polarisation, as counted from the fluorite structure. This quantity wasn't checked against measurements in HfO2 or ZrO2."], "members": [{"member": "Mg", "r²SCAN+rVV10": -1.89, "r²SCAN": -2.05, "PBEsol": -1.74, "LDA": -1.85, "HSE06": -1.78}, {"member": "Ca", "r²SCAN+rVV10": -1.86, "r²SCAN": -1.98, "PBEsol": -1.71, "LDA": -1.84, "HSE06": -1.74}, {"member": "Sr", "r²SCAN+rVV10": -1.99, "r²SCAN": -2.29, "PBEsol": -1.81, "LDA": -1.95, "HSE06": -1.75}, {"member": "Ba", "r²SCAN+rVV10": -2.23, "r²SCAN": -2.28, "PBEsol": -2.0, "LDA": -2.16, "HSE06": -1.86}, {"member": "Zn", "r²SCAN+rVV10": -1.93, "r²SCAN": -2.18, "PBEsol": -1.78, "LDA": -1.88, "HSE06": -1.75}], "agreement": {"margin": 0.015, "all methods": {"on_each_member's_sign": {"agree": 5, "disagree": 0}, "on_each_pair's_order": {"agree": 3, "disagree": 2, "too_close_to_tell": 5}}, "r²SCAN against r²SCAN+rVV10": {"on_each_member's_sign": {"agree": 5, "disagree": 0}, "on_each_pair's_order": {"agree": 9, "disagree": 0, "too_close_to_tell": 1}, "mean_difference": -0.176, "mean_absolute_difference_as_percent_of_the_mean_size": 8.9, "mean_absolute_difference_in_changes_between_members_as_percent_of_their_mean_size": 75.0}, "PBEsol against r²SCAN+rVV10": {"on_each_member's_sign": {"agree": 5, "disagree": 0}, "on_each_pair's_order": {"agree": 10, "disagree": 0}, "mean_difference": 0.172, "mean_absolute_difference_as_percent_of_the_mean_size": 8.7, "mean_absolute_difference_in_changes_between_members_as_percent_of_their_mean_size": 22.6}, "LDA against r²SCAN+rVV10": {"on_each_member's_sign": {"agree": 5, "disagree": 0}, "on_each_pair's_order": {"agree": 9, "disagree": 0, "too_close_to_tell": 1}, "mean_difference": 0.044, "mean_absolute_difference_as_percent_of_the_mean_size": 2.2, "mean_absolute_difference_in_changes_between_members_as_percent_of_their_mean_size": 13.1}, "HSE06 against r²SCAN+rVV10": {"on_each_member's_sign": {"agree": 5, "disagree": 0}, "on_each_pair's_order": {"agree": 5, "disagree": 2, "too_close_to_tell": 3}, "mean_difference": 0.204, "mean_absolute_difference_as_percent_of_the_mean_size": 10.3, "mean_absolute_difference_in_changes_between_members_as_percent_of_their_mean_size": 76.2}}}, {"quantity": "the polar phase's d33 with its plane clamped, in pm/V", "methods_and_checks": ["DFT, for one domain at 0 K, from structures that the learned potential PET-MAD proposed. Each functional has its own relaxations. Signs are for an axis along the polarisation, as counted from the fluorite structure. This quantity wasn't checked against measurements in HfO2 or ZrO2."], "members": [{"member": "Mg", "r²SCAN+rVV10": -5.23, "r²SCAN": -5.76, "PBEsol": -4.96, "LDA": -5.08, "HSE06": -4.84}, {"member": "Ca", "r²SCAN+rVV10": -5.24, "r²SCAN": -5.63, "PBEsol": -4.95, "LDA": -5.15, "HSE06": -4.79}, {"member": "Sr", "r²SCAN+rVV10": -5.74, "r²SCAN": -6.82, "PBEsol": -5.36, "LDA": -5.61, "HSE06": -4.87}, {"member": "Ba", "note": "Its own record lists a doubt. The polar phase's softest strain has a modulus of 76 GPa in r²SCAN+rVV10, 54 GPa in r²SCAN, 72 GPa in PBEsol, 80 GPa in LDA and 49 GPa in HSE06, so the constants d that involve it are uncertain.", "r²SCAN+rVV10": -6.8, "r²SCAN": -7.01, "PBEsol": -6.19, "LDA": -6.64, "HSE06": -5.36}, {"member": "Zn", "r²SCAN+rVV10": -5.37, "r²SCAN": -6.23, "PBEsol": -5.09, "LDA": -5.2, "HSE06": -4.77}], "agreement": {"margin": 0.05, "all methods": {"on_each_member's_sign": {"agree": 5, "disagree": 0}, "on_each_pair's_order": {"agree": 6, "disagree": 2, "too_close_to_tell": 2}}, "r²SCAN against r²SCAN+rVV10": {"on_each_member's_sign": {"agree": 5, "disagree": 0}, "on_each_pair's_order": {"agree": 9, "disagree": 0, "too_close_to_tell": 1}, "mean_difference": -0.614, "mean_absolute_difference_as_percent_of_the_mean_size": 10.8, "mean_absolute_difference_in_changes_between_members_as_percent_of_their_mean_size": 60.7}, "PBEsol against r²SCAN+rVV10": {"on_each_member's_sign": {"agree": 5, "disagree": 0}, "on_each_pair's_order": {"agree": 9, "disagree": 0, "too_close_to_tell": 1}, "mean_difference": 0.366, "mean_absolute_difference_as_percent_of_the_mean_size": 6.4, "mean_absolute_difference_in_changes_between_members_as_percent_of_their_mean_size": 21.4}, "LDA against r²SCAN+rVV10": {"on_each_member's_sign": {"agree": 5, "disagree": 0}, "on_each_pair's_order": {"agree": 8, "disagree": 0, "too_close_to_tell": 2}, "mean_difference": 0.14, "mean_absolute_difference_as_percent_of_the_mean_size": 2.5, "mean_absolute_difference_in_changes_between_members_as_percent_of_their_mean_size": 5.2}, "HSE06 against r²SCAN+rVV10": {"on_each_member's_sign": {"agree": 5, "disagree": 0}, "on_each_pair's_order": {"agree": 6, "disagree": 1, "too_close_to_tell": 3}, "mean_difference": 0.75, "mean_absolute_difference_as_percent_of_the_mean_size": 13.2, "mean_absolute_difference_in_changes_between_members_as_percent_of_their_mean_size": 69.2}}}, {"quantity": "the tetragonal phase's mean static permittivity", "methods_and_checks": ["DFT, for one domain at 0 K, from structures that the learned potential PET-MAD proposed. Each functional has its own relaxations. Against measurements, the static permittivity of stress-free cells in r²SCAN+rVV10 had errors of −31 to +145% (8 values) in HfO2 and its alloys and −11 to +27% (6 values) in ZrO2 and its alloys."], "members": [{"member": "Mg", "r²SCAN+rVV10": 44.1, "r²SCAN": 49.3, "PBEsol": 47.5, "LDA": 38.9, "HSE06": 46.3}, {"member": "Ca", "r²SCAN+rVV10": 41.1, "r²SCAN": 45.5, "PBEsol": 43.9, "LDA": 36.5, "HSE06": 43.0}, {"member": "Sr", "r²SCAN+rVV10": 40.9, "r²SCAN": 45.4, "PBEsol": 43.8, "LDA": 37.2, "HSE06": 43.5}, {"member": "Ba", "r²SCAN+rVV10": 42.4, "r²SCAN": 47.2, "PBEsol": 45.4, "LDA": 38.7, "HSE06": 45.6}, {"member": "Zn", "r²SCAN+rVV10": 44.9, "r²SCAN": 51.9, "PBEsol": 48.6, "LDA": 39.5, "HSE06": 50.3}], "agreement": {"margin": 0.4, "all methods": {"on_each_member's_sign": {"agree": 5, "disagree": 0}, "on_each_pair's_order": {"agree": 8, "disagree": 0, "too_close_to_tell": 2}}, "r²SCAN against r²SCAN+rVV10": {"on_each_member's_sign": {"agree": 5, "disagree": 0}, "on_each_pair's_order": {"agree": 9, "disagree": 0, "too_close_to_tell": 1}, "mean_difference": 5.18, "mean_absolute_difference_as_percent_of_the_mean_size": 12.1, "mean_absolute_difference_in_changes_between_members_as_percent_of_their_mean_size": 53.6}, "PBEsol against r²SCAN+rVV10": {"on_each_member's_sign": {"agree": 5, "disagree": 0}, "on_each_pair's_order": {"agree": 9, "disagree": 0, "too_close_to_tell": 1}, "mean_difference": 3.16, "mean_absolute_difference_as_percent_of_the_mean_size": 7.4, "mean_absolute_difference_in_changes_between_members_as_percent_of_their_mean_size": 20.9}, "LDA against r²SCAN+rVV10": {"on_each_member's_sign": {"agree": 5, "disagree": 0}, "on_each_pair's_order": {"agree": 8, "disagree": 0, "too_close_to_tell": 2}, "mean_difference": -4.52, "mean_absolute_difference_as_percent_of_the_mean_size": 10.6, "mean_absolute_difference_in_changes_between_members_as_percent_of_their_mean_size": 44.5}, "HSE06 against r²SCAN+rVV10": {"on_each_member's_sign": {"agree": 5, "disagree": 0}, "on_each_pair's_order": {"agree": 9, "disagree": 0, "too_close_to_tell": 1}, "mean_difference": 3.06, "mean_absolute_difference_as_percent_of_the_mean_size": 7.2, "mean_absolute_difference_in_changes_between_members_as_percent_of_their_mean_size": 72.7}}}, {"quantity": "the monoclinic phase's mean static permittivity", "methods_and_checks": ["DFT, for one domain at 0 K, from structures that the learned potential PET-MAD proposed. Each functional has its own relaxations. Against measurements, the static permittivity of stress-free cells in r²SCAN+rVV10 had errors of −31 to +145% (8 values) in HfO2 and its alloys and −11 to +27% (6 values) in ZrO2 and its alloys."], "members": [{"member": "Mg", "r²SCAN+rVV10": 20.5, "r²SCAN": 20.8, "PBEsol": 21.4, "LDA": 20.2, "HSE06": 20.0}, {"member": "Ca", "r²SCAN+rVV10": 20.6, "r²SCAN": 20.9, "PBEsol": 21.5, "LDA": 20.2, "HSE06": 20.1}, {"member": "Sr", "r²SCAN+rVV10": 20.9, "r²SCAN": 21.3, "PBEsol": 21.8, "LDA": 20.5, "HSE06": 20.5}, {"member": "Ba", "r²SCAN+rVV10": 21.5, "r²SCAN": 22.1, "PBEsol": 22.5, "LDA": 21.1, "HSE06": 22.3}, {"member": "Zn", "r²SCAN+rVV10": 20.8, "r²SCAN": 21.1, "PBEsol": 21.7, "LDA": 20.6, "HSE06": 20.3}], "agreement": {"margin": 0.2, "all methods": {"on_each_member's_sign": {"agree": 5, "disagree": 0}, "on_each_pair's_order": {"agree": 7, "disagree": 0, "too_close_to_tell": 3}}, "r²SCAN against r²SCAN+rVV10": {"on_each_member's_sign": {"agree": 5, "disagree": 0}, "on_each_pair's_order": {"agree": 7, "disagree": 0, "too_close_to_tell": 3}, "mean_difference": 0.38, "mean_absolute_difference_as_percent_of_the_mean_size": 1.8, "mean_absolute_difference_in_changes_between_members_as_percent_of_their_mean_size": 30.4}, "PBEsol against r²SCAN+rVV10": {"on_each_member's_sign": {"agree": 5, "disagree": 0}, "on_each_pair's_order": {"agree": 7, "disagree": 0, "too_close_to_tell": 3}, "mean_difference": 0.92, "mean_absolute_difference_as_percent_of_the_mean_size": 4.4, "mean_absolute_difference_in_changes_between_members_as_percent_of_their_mean_size": 8.7}, "LDA against r²SCAN+rVV10": {"on_each_member's_sign": {"agree": 5, "disagree": 0}, "on_each_pair's_order": {"agree": 7, "disagree": 0, "too_close_to_tell": 3}, "mean_difference": -0.34, "mean_absolute_difference_as_percent_of_the_mean_size": 1.6, "mean_absolute_difference_in_changes_between_members_as_percent_of_their_mean_size": 21.7}, "HSE06 against r²SCAN+rVV10": {"on_each_member's_sign": {"agree": 5, "disagree": 0}, "on_each_pair's_order": {"agree": 7, "disagree": 0, "too_close_to_tell": 3}, "mean_difference": -0.22, "mean_absolute_difference_as_percent_of_the_mean_size": 2.6, "mean_absolute_difference_in_changes_between_members_as_percent_of_their_mean_size": 117.4}}}]}